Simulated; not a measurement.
{"formula": "CsAlF4·2H2O", "space_group": "C2/c", "property": "effective masses", "method": {"name": "r²SCAN without spin–orbit coupling or phonons, as the bare bands' conductivity masses, averaged over each edge's carriers at 300 K", "program": "The DFT code and BoltzTraP2 26.3.1", "known_error": "We have no test on bands as narrow as its holes', whose masses depend strongly on the functional, and whose real carriers often hop as small polarons, while in our tests the electrons' masses of 12 semiconductors were 8% off HSE06's."}, "notes": ["A carrier's mass is the harmonic mean over directions.", "The distance to the next band is the least at one k-point, among the states within 0.1 eV of the edge.", "A density-of-states mass gives the effective density of states at 300 K, and can lie under the conductivity mass where a band isn't parabolic.", "Values are capped at 50 mₑ. A heavier mass is only rough, and the interpolation's noise can make it far too light.", "Coordinates of k are in the reciprocal axes of the conventional cell.", "The remaining notes are on the crystal's structure and ground state.", "The gap in r²SCAN is typically 20 to 30% too narrow, by our tests."], "values": {"electron_mass_mₑ": 0.51, "electron_masses_by_direction_mₑ": {"at 17° from the normal to the ab plane": 0.48, "at 17° from a": 0.51, "along b": 0.55}, "electron_density_of_states_mass_mₑ": 0.51, "effective_density_of_conduction_states_at_300_K_per_cm3": 9.1e+18, "conduction_bottom_at": "Γ", "distance_to_the_next_conduction_band_eV": 1.68, "hole_mass_mₑ": 16, "hole_masses_by_direction_mₑ": {"at 6° from [101]": 6.9, "along b": 38, "at 12° from [10−1]": "over 50"}, "hole_density_of_states_mass_mₑ": 13, "effective_density_of_valence_states_at_300_K_per_cm3": 1.1e+21, "valence_top_at": "zone-boundary point k = (1, 0, 0)", "distance_to_the_next_valence_band_eV": 0.0}, "structure": {"cell": {"a": 11.498, "b": 6.65, "c": 8.828, "beta": 123.4}, "sites": [["Cs", "4e", 0, 0.2269, 0.25], ["Al", "4c", 0.25, 0.25, 0], ["O", "8f", 0.1425, 0.3423, 0.7517], ["H", "8f", 0.0548, 0.2731, 0.6623], ["H", "8f", 0.1829, 0.4054, 0.689], ["F", "8f", 0.092, 0.1695, 0.9757], ["F", "8f", 0.2313, 0.4964, 0.0709]], "relaxed_in": "r²SCAN", "starting_structure": "a calculated one from the Materials Project"}, "ground_state": {"method": "r²SCAN", "program": "dft", "energy_above_hull_meV_per_atom": 0, "magnetic_order": "none"}, "notes_on_the_results": {"notes": ["Holes, whose edge lies at the zone-boundary point k = (1, 0, 0): 6.94 mₑ at 6° from [101], 37.6 along b and 78 at 12° from [10−1], with a harmonic mean of 16.3. Their density-of-states mass, with all bands and valleys, is 12.5 mₑ. At the edge's own wavevector, the next band lies 0.16 eV lower. Among the states within 0.1 eV of the edge, that vertical distance falls to zero."]}, "run_times": {"this_property": ["r²SCAN single point with band energies, 5 runs (24 atoms, 36 k-points): from 10 s (bands at 65 k-points) to 24 s (bands at 320 k-points) on 16 vCPUs (AMD EPYC), summing to 90 s.", "BoltzTraP2, band interpolation and Boltzmann transport (24 atoms, 7 bands, 553 irreducible k-points): 7 s on 4 vCPUs (Intel Xeon).", "Together these used 24 vCPU-minutes."]}}